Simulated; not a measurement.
{"formula": "PrAs", "space_group": "Fm-3m", "property": "relaxed structure and ground state", "method": {"name": "r²SCAN+D3", "program": "our DFT code", "in_general": "The crystal is relaxed with density functional theory in our DFT code, a plane-wave PAW code, using r²SCAN+D3, with spin. That is r²SCAN, a meta-GGA functional, with the D3(BJ) correction for dispersion forces. DFT starts from a learned potential's guess (PET-MAD or PET-OMat) where that lies near the starting structure, and from the starting structure too where the guess goes far. A few collinear magnetic orders are tried wherever a moment survives, and the relaxation keeps the starting symmetry unless such an order lowers it. All this is at 0 K, for perfectly ordered crystals, without zero-point energy, spin–orbit coupling or a Hubbard U. D3 adds an attraction between pairs of atoms, whose strength goes by their elements and their numbers of neighbours. It is used with Becke–Johnson damping and without its three-body term. D4 has one, but its pair terms differ too, since they depend on charges and have other fitted numbers. In the binding between layers, chains or molecules, that difference outweighed the triples in about half of 38 crystals that we compared. For some elements the pairs' strength can change abruptly with the number of neighbours, which put steps of up to 75 meV per atom in the energies of their measured crystals as we scaled the cells. Such steps turned up with Cr, Mn, Fe, Co, Ni, Ge, Mo, Tc, Ru, Pd, In, Sn, W, Re, Tl and Pb, though seldom with some of them.", "caveats": ["Holding 4f in the core leaves false steps in formation energy. Beyond La's own error against measurement, our sesquioxides in plain r²SCAN are bound too weakly by 0.4 eV for each Pr, 0.25 for Nd and 0.1 for Sm, and too strongly by up to 0.1 for Tb to Er and 0.2 for Tm.", "The steps are smaller in alloys. The energy above competing phases mostly cancels these steps. A frozen 4f shell overstates the lanthanides' contraction. In our r²SCAN tests against measured cells, insulators' volumes were typically 2% too large with Pr or Nd and 1 to 2% too small with Dy to Tm, against 0.5% too large with Y, La or Lu.", "Our PAW files hold the 4f electrons of Pr in the core, as those of a trivalent ion, so its 4f moments and levels are left out unless a method treats that shell by name."]}, "notes": ["Pr is calculated as trivalent, with its 4f electrons held in the core, so their moment and levels are left out. Its PAW file is pslibrary's, regenerated by Quantum ESPRESSO 7.5's atomic code with an added f projector that was set by agreement with VASP.", "Holding 4f in the core leaves false steps in formation energy. Beyond La's own error against measurement, our sesquioxides in plain r²SCAN are bound too weakly by 0.4 eV for each Pr, 0.25 for Nd and 0.1 for Sm, and too strongly by up to 0.1 for Tb to Er and 0.2 for Tm. Gd's and Lu's, with 4f in the valence, are 0.15 and 0.2 too weak on that scale. The steps are smaller in alloys. The energy above competing phases mostly cancels these steps. A frozen 4f shell overstates the lanthanides' contraction. In our r²SCAN tests against measured cells, insulators' volumes were typically 2% too large with Pr or Nd and 1 to 2% too small with Dy to Tm, against 0.5% too large with Y, La or Lu."], "structure": {"cell": {"a": 6.062}, "sites": [["Pr", "4a", 0, 0, 0], ["As", "4b", 0.5, 0.5, 0.5]], "relaxed_in": "r²SCAN+D3", "starting_structure": "a measured one from the Crystallography Open Database", "before_relaxation": {"space_group": "Fm-3m", "cell": {"a": 5.997}, "sites": [["Pr", "4a", 0, 0, 0], ["As", "4b", 0.5, 0.5, 0.5]]}}, "values": {"volume_Å3_per_atom": 27.85, "density_g_per_cm3": 6.43, "formation_energy_eV_per_atom": -1.784, "band_gap_eV": 0.0, "magnetic_order_without_4f_moments": "none"}, "measured": ["Measured at an unlisted temperature: a = 5.997 Å (Wyckoff, Crystal Structures, volume 1, 1963; COD 9008698). The relaxed volume is 3.3% larger."], "notes_on_the_results": {"notes": ["Relaxed PrAs: space group Fm-3m, 2 atoms in the primitive cell, 27.85 Å³ per atom, 6.43 g/cm³", "Neighbours: Pr has 6 As at 3.03 Å [PrAs₆ octahedron]. As has 6 Pr at 3.03 Å.", "Formation energy: −1.784 eV per atom, from double hcp Pr (space group P6_3/mmc) and grey As (space group R-3m).", "Magnetism: no moments. No lower state came from starting with parallel spins. Pr's 4f moment is left out, since its 4f electrons are held in the core.", "Band gap (r²SCAN+D3): none, as the valence and conduction bands overlap, by at least 0.64 eV. The density of states at the Fermi level, averaged over about 0.1 eV, is 0.09 per eV per atom."]}, "run_times": {"this_calculation": ["Our DFT code, r²SCAN+D3 single point, 4 runs (2 atoms): from 1 s (1,024 k-points, light settings) to 5 s (1,024 k-points, spin-polarised, light settings) on 4 vCPUs, summing to 11 s.", "Our DFT code, r²SCAN+D3 relaxation, 2 runs (2 atoms): 6 s (16×16×16 k-mesh, 2 steps) and 12 s (12×12×12 k-mesh, 4 steps) on 4 vCPUs (AMD EPYC).", "Our DFT code, r²SCAN+D3 single point with band energies, 3 runs (2 atoms, 9×9×9 k-mesh): from 1 s (bands at 5 k-points) to 4 s (bands at 413 k-points) on 4 vCPUs (AMD EPYC), summing to 7 s.", "s-dftd3, D3 dispersion energies at several volumes (2 atoms): 1 s on 4 vCPUs (Intel Xeon).", "Together these used 2.5 vCPU-minutes."]}}